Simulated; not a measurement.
{"formula": "TeO2", "space_group": "P4_12_12", "property": "the band gap as a Kohn–Sham gap plus an explicit derivative discontinuity", "method": {"name": "the GLLB-SC potential, starting from the crystal as relaxed in r²SCAN", "program": "GPAW 26.7.0", "run_in": "GLLB-SC", "in_general": "Kuisma and colleagues' potential (2010) models exact exchange, and jumps when an electron is added. It runs self-consistently on the ground state's structure, in any antiferromagnetic order, without spin–orbit coupling. Against measured gaps (Tran and Blaha's list, 2017), at measured cells, ours err by 0.35 eV without bias for 29 common s–p semiconductors. They average 0.8 eV too high for 19 wide-gap insulators, and 0.9 too low for four copper(I) compounds. GPAW gives the levels and the discontinuity, and our own scripts find the band edges. Any check in JDFTx uses pseudopotentials from an atomic solver of our own, since it can't read GPAW's files."}, "structure": {"cell": {"a": 4.845, "c": 7.7}, "sites": [["Te", "4a", 0.0299, 0.0299, 0], ["O", "8b", 0.1392, 0.2618, 0.1841]], "relaxed_in": "r²SCAN", "starting_structure": "a measured one from the Crystallography Open Database"}, "values": {"band_gap_in_GLLB-SC_in_eV": 4.84, "excess_of_the_least_direct_gap_over_the_band_gap_in_GLLB-SC_in_eV": 0.06}, "notes_on_the_results": {"notes": ["Band gap in GLLB-SC, by GPAW, on the structure that r²SCAN gave: 4.84 eV, indirect, from a point near k = (0.29, 0, 0) to a point near k = (0.26, 0.26, 0). The least direct gap is 4.90 eV, at a point near k = (0.24, 0.24, 0). Here k is in the reciprocal axes of the conventional cell.", "The Kohn–Sham levels lie 3.61 eV apart, and the derivative discontinuity raises the empty ones by 1.23 eV.", "Band gap in r²SCAN itself, by our DFT code in the ground state: 3.43 eV, indirect, from a point near k = (0.33, 0, 0) to a point near k = (0.24, 0.24, 0)."]}, "run_times": {"this_calculation": ["GPAW, GLLB-SC ground state and band-edge search (12 atoms, 75 k-points): 79 s on 16 vCPUs (AMD EPYC)."]}}